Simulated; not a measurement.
{"formula": "Sr2Pb3SnSe6", "space_group": "C2/m", "property": "Mössbauer parameters", "of": {"nucleus": "119Sn"}, "method": {"name": "r²SCAN+rVV10", "program": "dft", "known_error": "In our tests its isomer shifts missed 27 measured ones by 0.12 mm/s on average, and its splittings were typically a quarter off, and too large for tin(II)."}, "notes": ["The parameters are for atoms at rest. Velocities are for the γ ray of 23.87 keV. The splitting has the sign of eQVzz, for the excited level's tabulated quadrupole moment Q of −132 mb (Stone, IAEA, INDC(NDS)-0833, 2021).", "The isomer shift is against CaSnO₃ or SnO₂, from the density at the nucleus by a straight line that is fitted to the measured shifts of 27 sites. How well it ranks similar crystals hasn't been tested.", "Spin–orbit coupling is left out, which can move the gradients at and beside Pb and Sn. In our tests it moved some heavy elements' by next to nothing, and Bi's in Bi₂Se₃ by over half.", "The remaining notes are on the crystal's structure and ground state.", "Without spin–orbit coupling, the gap in r²SCAN+rVV10 of a compound of Pb, Bi or Po can be far wider than the real one, as it is in PbTe and Bi₂Te₃.", "With spin–orbit coupling a gap in r²SCAN+rVV10 is usually too narrow, so it needn't be nearer the real one than the gap without."], "structure": {"cell": {"a": 18.993, "b": 4.35, "c": 8.721, "beta": 103.29}, "sites": [["Sr", "4i", 0.3347, 0, 0.1686], ["Pb", "2a", 0, 0, 0], ["Pb", "4i", 0.333, 0, 0.6661], ["Sn", "2c", 0, 0, 0.5], ["Se", "4i", 0.1638, 0, 0.5814], ["Se", "4i", 0.1667, 0, 0.0833], ["Se", "4i", 0.4991, 0, 0.744]], "relaxed_in": "r²SCAN+rVV10", "starting_structure": "a calculated one from the Alexandria database"}, "values": {"sites": {"Sn": {"isomer_shift_mm_per_s": 3.8, "quadrupole_splitting_mm_per_s": 0.07, "Vzz_1e21_V_per_m2": -0.8, "asymmetry": 0.62, "Vzz_axis": "at 22° to its shortest bond (to Se)"}}}, "ground_state": {"method": "r²SCAN+rVV10", "program": "dft", "energy_above_hull_meV_per_atom": 27, "magnetic_order": "none"}, "notes_on_the_results": {"notes": ["By Löwdin's projections, Sn's valence shell holds 1.89 s and 1.66 p electrons, of which the p orbital along the axis of Vzz holds 0.56 electrons, and the two across it 0.55 each on average. These counts move charge from anions to cations, so they compare only between sites with like neighbours, and to about 0.03 electron. In our tests an imbalance of under 0.2 electron followed the gradient poorly. In a few test crystals an s electron was worth about +3.6 mm/s of shift, and a p electron −0.4."]}, "run_times": {"this_property": ["r²SCAN+rVV10 single point with electric field gradients (12 atoms, 135 k-points): 9 s on 16 vCPUs (Intel Xeon).", "r²SCAN+rVV10 single point (12 atoms, 135 k-points): 23 s on 16 vCPUs (Intel Xeon).", "Together these used 8.5 vCPU-minutes."]}}